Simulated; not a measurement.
{"formula": "IrPt4", "space_group": "R-3m", "property": "Bader charges", "method": {"name": "r²SCAN, with Bader's analysis of the density", "program": "our DFT code", "known_error": "In our tests on over 100 crystals, our DFT code's and VASP's mean charges of an element differed by 0.01 e in the median, and by about 0.3 e at most, in perchlorates, where our DFT code's match a calculation with all the electrons."}, "notes": ["A Bader charge is not an oxidation state: in a salt it's usually smaller, and in an alloy it also counts how the atoms share the space.", "Our own script averages the atoms' charges, and gives any maximum of the density on a bond between two like atoms of a non-metal or metalloid to those atoms.", "Electrons between the atoms, as in an electride, count as an atom's unless the density has a maximum there.", "The values leave out spin–orbit coupling."], "values": {"mean_charges_e": {"Ir": 0.11, "Pt": -0.03}, "mean_basin_volumes_Å3": {"Ir": 14.6, "Pt": 15.2}}, "structure": {"cell": {"a": 2.778, "c": 33.837}, "sites": [["Ir", "3a", 0, 0, 0], ["Pt", "6c", 0, 0, 0.2007], ["Pt", "6c", 0, 0, 0.3982]], "relaxed_in": "r²SCAN", "starting_structure": "a calculated one from the Alexandria database"}, "ground_state": {"method": "r²SCAN", "program": "our DFT code", "energy_above_hull_meV_per_atom": 32, "magnetic_order": "none"}, "run_times": {"this_property": ["Our DFT code, r²SCAN single point with Bader charges (5 atoms, 1,568 k-points): 17 s on 4 vCPUs (AMD EPYC)."]}}